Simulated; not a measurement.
{"material": "amorphous Al₂O₃", "defect": "Li in place of Al", "method": "These results are calculated by density functional theory, in the hybrid HSE06 unless a key names another functional. The film is modelled by 6 periodic cells, with no surface, which were chosen from 8 for a low energy and a wide gap. First the learned potential PET-MAD-S 1.6 quenched them from the melt at about 60 K/ps, with springs to keep hot anions from pairing. r²SCAN then aged each by keeping whichever of over 100 local disturbances lowered it, and r²SCAN+rVV10 relaxed it to zero stress. Plain r²SCAN then relaxed its atoms once more. Each site is a random Al atom of a cell. The film only relaxes about the defect, and isn't melted or annealed with it, so an impurity that was there during growth may be bonded otherwise. Our plane-wave PAW DFT code relaxed each charge at fixed volume and spin, first in r²SCAN (500 eV) from distorted starts and from the neighbouring charges' structures, and then in HSE06 (450 eV) from the best of those, at the k-point (¼, ¼, ¼), with Γ too for the band edges. Spin–orbit coupling and zero-point motion are left out. Charged cells have Kumagai and Oba's correction, and vertical levels that of Gake et al., both in our own code, with the film's dielectric constants from perturbation theory in r²SCAN, at Γ in one to three of its cells.", "known_error": "In our tests, mostly on vacancies, H and main-group guests in oxides and nitrides, a site's thermodynamic level in HSE06 moved by 0.05 eV in VASP at the same structures (root mean square), by 0.2 in a cell four times as large, and by 0.2 with 60% more starts, which moved a mean of six sites by 0.1. Most hardly moved, and a few by 1 eV or more. Those starts moved HSE06's vertical levels by 0.4 eV, and formation energies in both HSE06 and r²SCAN by 0.2, apart from two sites in Si₃N₄. Where we compared them, HSE06's gaps of such cells lay from about 1.5 eV under measured ones (SiO₂ and AlN) to about 1 over (Nb₂O₅), so whether a level near an edge is in a real film's gap isn't settled.", "check_against_measurements": "In HSE06, eleven vertical levels in amorphous oxides were 0.9 eV from measured absorption, photoemission and detrapping energies (root mean square), which misses our bar of 0.6, though an absorption also has the attraction that these leave out. The error in a change was 1.2 eV, against 2.1 for predicting none. HSE06's thermodynamic levels in two silicate glasses failed against redox potentials in melts: under 80% of pairs were in order, and changes were worse than predicting none. A melt compensates each charge and these cells don't, and the errors follow the defect's charge, by about 1 eV for each unit.", "definitions": "A level is the Fermi level at which two relaxed charges are equal in energy, whatever barrier lies between them. A vertical level keeps the atoms of its first charge, and has no attraction between electron and hole. Each method's edges are its own highest filled and lowest empty levels of the same cell with nothing added. They can be tail states, and they and the film's own traps can lie on the miscoordinated atoms that a fast quench leaves. U is the level at which a charge gains an electron less that at which it loses one. It is given only at sites where every carrier is on or beside the defect, and the spin on the Li changes in both steps with no bond between anions made or broken, so its mean needn't be the difference of the mean levels. A carrier counts as spread if under about half of it lies in a sphere of 15 atoms' volume. So small a cell can't hold a shallow, hydrogen-like state. A state with no unpaired electron is spin-restricted. Each method has its own state of each charge, which is the lowest that it found, except that one with a spread carrier has to be 0.7 eV lower to count, and one with a carrier trapped elsewhere 0.5 eV. Charges that weren't tried can be lower, as the film itself can trap further carriers. A bond is any contact within 0.45 Å of the covalent radii's sum that no third atom bridges at over 80°. Formation energies have the Fermi level at the method's own valence edge, and exchange atoms with bcc Li and fcc Al. They leave out what the glass itself gained, where undoing the defect shows a gain. If the Li held all the change, its formal valence would be the charge plus 3. An atom's spin or share is that in its Voronoi cell.", "charges_tried": ["0", "−1", "−2"], "site": "2 of 6", "place_angstrom": [6.62, 8.23, 0.24], "bonds_of_the_Al_that_was_there_in_r2scan": "O at 1.76, O at 1.79, O at 1.84, O at 1.90, O at 1.95 Å", "the_host_cells_atoms_by_number_of_bonds_in_r2scan": {"Al": {"4": 15, "5": 23, "6": 6}, "O": {"3": 53, "4": 13}}, "structure_before_relaxing_made_from_the_r2scan_host": {"lattice_angstrom": [[10.613, 0.201, -0.081], [0.205, 10.437, 0.081], [-0.082, 0.079, 10.507]], "positions_angstrom": {"Al1": [0.09, 1.56, 0.84], "Al2": [10.36, 4.73, 2.03], "Al3": [6.08, 9.12, 5.41], "Al4": [9.08, 7.19, 0.72], "Al5": [10.92, 10.19, 6.19], "Al6": [1.1, 4.56, 4.69], "Al7": [9.06, 8.56, 5.36], "Al8": [1.17, 6.33, 0.69], "Al9": [4.14, 3.89, 6.07], "Al10": [7.08, 5.2, 1.77], "Al11": [8.58, 2.74, 2.85], "Al12": [2.58, 0.48, 10.49], "Al13": [9.51, 4.34, 10.03], "Al14": [2.22, 7.5, 3.26], "Al15": [2.23, 0.08, 2.8], "Al16": [2.49, 2.92, 2.47], "Al17": [5.13, 1.25, 6.06], "Al18": [7.21, 7.86, 8.08], "Al19": [0.53, 5.56, 7.91], "Al20": [8.42, 10.6, 7.16], "Al21": [1.73, 3.21, 9.79], "Al22": [7.7, 0.56, 4.2], "Al23": [4.94, 3.39, 0.65], "Al24": [4.23, 6.46, 1.15], "Al25": [4.42, 6.78, 4.52], "Al26": [8.57, 10.39, 1.24], "Al27": [3.4, 0.84, 7.99], "Al28": [3.11, 9.39, 5.75], "Al29": [7.22, 7.48, 3.51], "Al30": [3.38, 5.25, 9.05], "Al31": [4.31, 8.61, 8.99], "Al32": [5.32, 0.55, 1.58], "Al33": [9.28, 2.84, 5.79], "Al34": [1.35, 7.0, 5.89], "Al35": [0.6, 8.96, 0.97], "Al36": [8.89, 1.88, 8.99], "Al37": [0.77, 8.59, 8.83], "Al38": [8.07, 4.79, 7.88], "Al39": [5.87, 0.5, 9.29], "Al40": [1.98, 2.05, 5.36], "Al41": [5.67, 2.74, 3.42], "Al42": [5.21, 6.2, 7.2], "Al43": [8.29, 5.3, 4.63], "O44": [8.32, 8.74, 7.01], "O45": [2.55, 9.13, 3.89], "O46": [5.61, 7.96, 4.1], "O47": [4.9, 7.86, 0.37], "O48": [7.68, 9.16, 4.2], "O49": [2.32, 1.61, 3.64], "O50": [1.3, 4.11, 2.92], "O51": [4.42, 4.56, 7.69], "O52": [2.65, 3.84, 5.13], "O53": [8.09, 3.51, 9.12], "O54": [4.93, 5.49, 5.53], "O55": [3.56, 0.18, 1.6], "O56": [6.92, 5.65, 3.52], "O57": [7.93, 7.68, 9.81], "O58": [6.89, 6.04, 7.9], "O59": [4.64, 10.19, 5.4], "O60": [0.76, 0.08, 1.77], "O61": [8.58, 7.0, 4.72], "O62": [9.1, 1.82, 7.19], "O63": [3.36, 1.94, 6.51], "O64": [9.35, 4.43, 3.54], "O65": [6.83, 9.94, 0.89], "O66": [7.57, 0.63, 8.7], "O67": [8.4, 4.39, 6.17], "O68": [5.33, 2.82, 5.15], "O69": [6.1, 9.01, 8.99], "O70": [10.71, 7.76, 10.08], "O71": [4.14, 6.87, 8.51], "O72": [3.13, 7.54, 5.64], "O73": [3.75, 6.57, 2.88], "O74": [10.49, 2.8, 9.6], "O75": [10.85, 8.54, 5.49], "O76": [1.85, 2.16, 0.93], "O77": [9.48, 8.92, 1.32], "O78": [8.15, 2.31, 4.53], "O79": [1.4, 6.33, 4.22], "O80": [1.78, 4.55, 8.55], "O81": [2.77, 6.14, 10.64], "O82": [0.5, 5.4, 6.19], "O83": [0.35, 2.83, 5.37], "O84": [1.73, 7.82, 1.67], "O85": [5.88, 7.9, 6.69], "O86": [1.59, 0.27, 5.76], "O87": [7.36, 7.29, 1.71], "O88": [10.36, 6.49, 1.81], "O89": [0.6, 4.6, 0.35], "O90": [8.48, 0.91, 2.59], "O91": [5.16, 1.19, 7.84], "O92": [9.6, 5.42, 8.55], "O93": [9.32, 0.88, 0.03], "O94": [9.36, 10.47, 5.44], "O95": [4.26, 3.12, 2.33], "O96": [1.21, 7.22, 7.77], "O97": [6.96, 3.41, 2.33], "O98": [9.81, 3.02, 1.61], "O99": [6.74, 0.37, 5.86], "O100": [2.28, 1.61, 9.1], "O101": [5.49, 5.13, 0.93], "O102": [5.94, 1.0, 3.18], "O103": [5.6, 1.76, 0.26], "O104": [8.56, 5.19, 0.74], "O105": [3.3, 9.5, 7.62], "O106": [3.5, 3.78, 10.14], "O107": [4.25, 10.33, 9.73], "O108": [1.6, 9.6, 10.1], "O109": [10.49, 9.99, 7.86], "Li110": [6.62, 8.23, 0.24]}}, "gap_in_hse06_ev": 5.55, "gap_in_r2scan_ev": 4.45, "levels": [{"charges": "0/−1", "above_valence_edge_in_hse06_ev": 1.65, "below_conduction_edge_in_hse06_ev": 3.9, "above_valence_edge_in_r2scan_ev": 0.6, "notes_on_hse06": ["Here the spin changes on the atoms beside the Li, and hardly on the Li itself."]}, {"charges": "−1/−2", "above_valence_edge_in_hse06_ev": 1.63, "below_conduction_edge_in_hse06_ev": 3.93, "above_valence_edge_in_r2scan_ev": 0.83, "notes_on_hse06": ["Here the spin changes on the atoms beside the Li, and hardly on the Li itself."]}, {"charges": "0/−2", "above_valence_edge_in_hse06_ev": 1.64, "below_conduction_edge_in_hse06_ev": 3.92, "above_valence_edge_in_r2scan_ev": 0.71}], "vertical_levels": [{"from_charge": "−1", "to_charge": "−2", "above_valence_edge_in_hse06_ev": 3.56, "below_conduction_edge_in_hse06_ev": 1.99}], "states_in_hse06": [{"charge": "0", "unpaired_electrons": 0, "carriers": "on or beside the defect", "lowest_of_the_charges_tried_at_fermi_levels": "below 1.64 eV", "formation_energy_in_r2scan_ev": 6.01, "bonds_of_the_added_Li": "O at 1.92, O at 1.94, O at 1.96, O at 2.02, O at 2.04 Å", "new_bonds_between_anions": ["O47–O107 at 1.44 Å"], "other_minima": [{"uncorrected_energy_over_this_in_hse06_ev": -0.32, "unpaired_electrons": 0, "carriers": "some trapped elsewhere in the film"}, {"uncorrected_energy_over_this_in_hse06_ev": 0.46, "unpaired_electrons": 0}, {"uncorrected_energy_over_this_in_hse06_ev": 0.74, "unpaired_electrons": 2, "carriers": "some trapped elsewhere in the film"}], "unpaired_electrons_tried_in_either_method": [0, 2], "starts": {"HSE06": 4, "r²SCAN": 15}, "largest_force_ev_per_angstrom": 0.027, "relaxed_positions_of_atoms_that_moved_over_0.15_angstrom": {"Al3": [6.2, 9.08, 5.68], "Al12": [2.5, -0.08, 10.54], "Al15": [2.35, 0.13, 2.72], "Al18": [7.18, 7.89, 8.23], "Al21": [1.84, 3.12, 9.91], "Al31": [4.44, 8.46, 8.45], "Al36": [9.04, 1.87, 8.92], "Al37": [0.52, 8.44, 8.78], "Al39": [6.13, 0.49, 9.37], "Al42": [5.24, 6.04, 7.29], "O44": [7.96, 8.74, 6.78], "O46": [5.71, 7.9, 4.4], "O47": [4.7, 8.15, 0.65], "O51": [4.47, 4.42, 7.75], "O60": [1.0, 0.04, 1.54], "O62": [9.27, 1.78, 7.11], "O65": [6.88, 10.15, 0.74], "O66": [7.68, 0.68, 8.6], "O69": [6.01, 9.17, 8.99], "O71": [4.2, 6.69, 8.62], "O74": [10.64, 2.75, 9.55], "O76": [1.79, 2.34, 1.07], "O85": [5.55, 7.92, 6.98], "O91": [5.11, 1.1, 7.99], "O100": [2.54, 1.32, 9.41], "O107": [3.76, 8.86, 10.18], "O108": [1.29, 9.54, 9.91], "O109": [10.23, 9.79, 7.72]}}, {"charge": "−1", "unpaired_electrons": 1, "carriers": "on or beside the defect", "formation_energy_in_r2scan_ev": 6.61, "correction_included_in_hse06_ev": 0.27, "bonds_of_the_added_Li": "O at 1.81, O at 1.90, O at 1.92, O at 2.11, O at 2.25 Å", "atoms_with_most_spin": [{"atom": "O57", "spin": 0.89, "from_the_added_atom_angstrom": 2.2, "bonds": "Al at 1.87, Al at 1.97, Li at 2.25 Å"}], "other_minima": [{"uncorrected_energy_over_this_in_hse06_ev": 0.44, "unpaired_electrons": 1}], "unpaired_electrons_tried_in_either_method": [1], "starts": {"HSE06": 3, "r²SCAN": 12}, "largest_force_ev_per_angstrom": 0.022, "relaxed_positions_of_atoms_that_moved_over_0.15_angstrom": {"Al4": [9.01, 7.13, 0.9], "Al28": [2.97, 9.41, 5.71], "Al31": [4.57, 8.39, 9.5], "Al37": [1.14, 8.8, 8.64], "Al39": [5.92, 0.33, 9.32], "O47": [4.89, 7.87, 0.65], "O56": [6.85, 5.57, 3.63], "O57": [8.18, 7.48, 9.72], "O59": [4.57, 10.12, 5.53], "O65": [6.82, 10.11, 0.8], "O69": [6.21, 8.92, 9.05], "O70": [11.03, 7.89, 9.93], "O77": [9.45, 8.9, 1.13], "O86": [1.46, 0.33, 5.54], "O87": [7.49, 7.14, 1.87], "O91": [5.1, 1.02, 7.87], "O100": [2.43, 1.69, 9.12], "O105": [2.7, 9.56, 7.57], "O107": [4.19, 10.15, 9.67], "O108": [1.57, 9.86, 10.11], "Li110": [6.65, 8.24, 0.53]}}, {"charge": "−2", "unpaired_electrons": 0, "lowest_of_the_charges_tried_at_fermi_levels": "above 1.64 eV", "formation_energy_in_r2scan_ev": 7.44, "correction_included_in_hse06_ev": 0.9, "bonds_of_the_added_Li": "O at 1.83, O at 1.94, O at 1.95, O at 2.00, O at 2.30 Å", "unpaired_electrons_tried_in_either_method": [0], "starts": {"HSE06": 2, "r²SCAN": 9}, "largest_force_ev_per_angstrom": 0.02, "relaxed_positions_of_atoms_that_moved_over_0.15_angstrom": {"Al4": [9.08, 7.28, 0.85], "Al18": [7.46, 7.82, 8.34], "Al24": [4.28, 6.44, 1.32], "Al25": [4.55, 6.93, 4.69], "Al28": [2.95, 9.43, 5.7], "Al31": [4.57, 8.37, 9.46], "Al37": [1.15, 8.77, 8.68], "Al39": [5.9, 0.27, 9.28], "O46": [5.59, 8.11, 3.85], "O47": [4.94, 7.84, 0.59], "O56": [6.83, 5.62, 3.64], "O57": [8.18, 7.56, 9.85], "O65": [6.84, 10.07, 0.75], "O69": [6.14, 8.89, 8.84], "O70": [11.07, 7.88, 9.99], "O73": [3.78, 6.54, 3.04], "O85": [5.58, 7.73, 6.26], "O86": [1.43, 0.35, 5.58], "O87": [7.59, 7.1, 1.86], "O91": [5.09, 1.03, 7.85], "O98": [9.95, 2.91, 1.75], "O100": [2.42, 1.68, 9.13], "O104": [8.65, 4.94, 0.83], "O105": [2.73, 9.57, 7.58], "O107": [4.23, 10.16, 9.68], "O108": [1.64, 9.82, 10.14], "Li110": [6.74, 8.14, 0.46]}}]}